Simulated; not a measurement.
{"formula": "Cu3NbS4", "space_group": "P-43m", "property": "phonon spectrum", "method": {"name": "harmonic phonons by finite displacements in r²SCAN", "program": "The DFT code for the forces and phonopy 4.13 for the interpolation, with our own scripts for the force constants and sums", "known_error": "In our tests of r²SCAN on insulators without moments, the highest optical frequency at Γ, without any longitudinal shift, was typically 1.3% from the measured one (91 crystals) and the entropy at 298 K 1.2% (62), with nine in ten within about 6 and 4%, but one soft polar mode was 30% too low."}, "notes": ["The force constants are from frozen waves at 6 distinct wavevectors, on a superlattice that is at least 19 Å across.", "The LO–TO splitting is from Born charges and ε∞ found by perturbation theory with r²SCAN.", "The optical frequencies at Γ are without the shift of the longitudinal modes.", "The sums over the modes are given whether or not the crystal survives to each temperature, and leave out anharmonicity and thermal expansion.", "An instability between the calculated wavevectors could be missed, as could a weak one to a uniform strain.", "The Debye temperature is that of a Debye spectrum with the same mean frequency, and can lie far from the usual one, which rests on the sound waves.", "The dispersion's lines are in the reciprocal axes of the conventional cell, and run from Γ up to the wave that doubles the primitive cell. A point with * is interpolated, which is least sure for the lowest branches, and can make a real mode imaginary. At ζ = 0 the longitudinal modes have their shift for that direction.", "The remaining notes are on the crystal's structure and ground state.", "r²SCAN puts Cu's and Ag's filled d levels too high, so such a compound's gap is typically 0.6 to 1.1 eV too narrow, and can close."], "structure": {"cell": {"a": 5.485}, "sites": [["Cu", "3c", 0, 0.5, 0.5], ["Nb", "1b", 0.5, 0.5, 0.5], ["S", "4e", 0.2568, 0.2568, 0.2568]], "relaxed_in": "r²SCAN", "starting_structure": "a measured one from the Crystallography Open Database"}, "values": {"has_imaginary_modes": false, "highest_frequency_cm-1": 442, "optical_frequencies_at_gamma_cm-1": [87, 87, 87, 125, 125, 125, 198, 198, 198, 226, 226, 226, 241, 241, 241, 268, 268, 411, 433, 433, 433], "highest_longitudinal_frequency_at_gamma_cm-1": 442, "frequencies_at_zone_boundary_cm-1": {"M": [44, 72, 79, 79, 95, 95, 126, 159, 162, 162, 178, 201, 211, 230, 230, 243, 250, 253, 262, 262, 410, 435, 438, 438], "X": [48, 48, 77, 77, 89, 90, 124, 124, 164, 170, 198, 198, 220, 220, 237, 247, 247, 254, 256, 260, 409, 432, 432, 440], "R": [48, 48, 48, 103, 103, 103, 157, 157, 166, 166, 166, 187, 220, 220, 220, 237, 237, 269, 269, 269, 411, 441, 441, 441]}, "dispersion_cm-1": {"(ζ, 0, 0)": {"ζ = 0": [0, 0, 0, 87, 87, 87, 125, 125, 125, 198, 198, 198, 226, 226, 226, 241, 241, 241, 268, 268, 411, 433, 433, 442], "ζ = 1/8*": [16, 16, 37, 86, 86, 88, 125, 125, 128, 197, 198, 198, 225, 225, 227, 242, 242, 242, 267, 267, 410, 433, 433, 442], "ζ = 1/4*": [31, 31, 66, 83, 83, 89, 124, 124, 135, 191, 198, 198, 223, 223, 231, 244, 244, 245, 264, 265, 410, 432, 432, 442], "ζ = 3/8*": [43, 43, 79, 79, 84, 90, 124, 124, 150, 182, 198, 198, 221, 221, 235, 246, 246, 249, 260, 262, 410, 432, 432, 441], "ζ = 1/2": [48, 48, 77, 77, 89, 90, 124, 124, 164, 170, 198, 198, 220, 220, 237, 247, 247, 254, 256, 260, 409, 432, 432, 440]}, "(ζ, ζ, 0)": {"ζ = 0": [0, 0, 0, 87, 87, 87, 125, 125, 125, 198, 198, 198, 226, 226, 226, 241, 241, 241, 268, 268, 411, 433, 433, 442], "ζ = 1/8*": [23, 33, 45, 85, 86, 88, 125, 127, 128, 196, 197, 198, 224, 226, 226, 243, 243, 244, 266, 266, 410, 433, 433, 442], "ζ = 1/4": [45, 56, 76, 82, 84, 88, 125, 133, 136, 189, 194, 199, 218, 226, 227, 245, 247, 250, 262, 263, 410, 433, 434, 441], "ζ = 3/8*": [52, 63, 80, 82, 91, 93, 125, 144, 151, 176, 186, 200, 213, 228, 229, 244, 251, 252, 261, 262, 409, 434, 436, 439], "ζ = 1/2": [44, 72, 79, 79, 95, 95, 126, 159, 162, 162, 178, 201, 211, 230, 230, 243, 250, 253, 262, 262, 410, 435, 438, 438]}, "(ζ, ζ, ζ)": {"ζ = 0": [0, 0, 0, 87, 87, 87, 125, 125, 125, 198, 198, 198, 226, 226, 226, 241, 241, 241, 268, 268, 411, 433, 433, 442], "ζ = 1/8*": [36, 36, 52, 84, 87, 87, 127, 127, 128, 196, 196, 198, 225, 225, 225, 244, 244, 245, 265, 265, 410, 433, 433, 442], "ζ = 1/4*": [58, 58, 73, 87, 89, 89, 133, 133, 138, 189, 189, 197, 222, 222, 223, 246, 246, 255, 263, 263, 410, 435, 435, 441], "ζ = 3/8*": [55, 55, 58, 99, 99, 101, 144, 144, 156, 178, 178, 192, 220, 220, 221, 240, 240, 265, 267, 267, 410, 438, 438, 441], "ζ = 1/2": [48, 48, 48, 103, 103, 103, 157, 157, 166, 166, 166, 187, 220, 220, 220, 237, 237, 269, 269, 269, 411, 441, 441, 441]}}, "density_of_states": {"bin_width_cm-1": 25, "percent_of_modes": [0, 2, 9, 13, 2, 9, 4, 11, 8, 14, 12, 0, 0, 0, 0, 0, 4, 12]}, "mean_frequency_cm-1": 212, "mean_frequency_by_element_cm-1": {"Cu": 128, "Nb": 241, "S": 268}, "debye_temperature_of_the_mean_frequency_K": 406, "widest_gap_cm-1": 140, "branch_groups": [{"branches": 6, "range_cm-1": [0, 103], "kinetic_energy_percent": {"Cu": 74, "S": 18}}, {"branches": 6, "range_cm-1": [124, 201], "kinetic_energy_percent": {"Cu": 60, "Nb": 24, "S": 15}}, {"branches": 8, "range_cm-1": [211, 269], "kinetic_energy_percent": {"S": 88, "Cu": 11}}, {"branches": 1, "range_cm-1": [409, 411], "kinetic_energy_percent": {"S": 99}}, {"branches": 3, "range_cm-1": [432, 442], "kinetic_energy_percent": {"S": 66, "Nb": 32}}], "zero_point_energy_meV_per_atom": 39.4, "vibrational_free_energy_meV_per_atom": {"50 K": 39, "100 K": 35, "200 K": 19, "298 K": -8, "600 K": -130, "1000 K": -352}, "vibrational_entropy_J_per_K_mol_atoms": {"50 K": 3.3, "100 K": 9.9, "200 K": 21.6, "298 K": 30.2, "600 K": 46.6, "1000 K": 59.1}, "isochoric_heat_capacity_J_per_K_mol_atoms": {"50 K": 6.1, "100 K": 13.3, "200 K": 20.1, "298 K": 22.4, "600 K": 24.3, "1000 K": 24.7}, "isochoric_specific_heat_at_298_K_J_per_g_K": 0.436, "mean_on_site_force_constant_N_per_m": {"Cu": 76, "Nb": 428, "S": 157}, "rms_displacement_along_one_axis_at_298_K_Å": {"Cu": 0.12, "Nb": 0.076, "S": 0.098}, "rms_displacement_along_one_axis_at_0_K_Å": {"Cu": 0.051, "Nb": 0.034, "S": 0.051}}, "measured": ["The measured highest infrared-active phonon that isn't an LO mode is 440 cm⁻¹, by infrared reflectivity (quoted by Salas et al., Revista Latinoamericana de Metalurgia y Materiales, 2014).", "A measured frequency includes anharmonicity, which a harmonic one leaves out, and a mode that the measurement doesn't see can lie higher."], "ground_state": {"method": "r²SCAN", "program": "dft", "energy_above_hull_meV_per_atom": 0, "magnetic_order": "none"}, "notes_on_the_results": {"notes": ["The zone's boundary is listed only where a wave doubles the cell. The softest mode there has 74% of its kinetic energy on Cu and 26% on S. Cu moves furthest."]}, "run_times": {"this_property": ["r²SCAN single point, 5 runs (8 atoms, 128 k-points): 9 to 19 s each on 4 vCPUs (AMD EPYC), summing to 75 s.", "r²SCAN single point, 25 runs: from 12 s (16 atoms, 64 k-points) to 60 s (32 atoms, 32 k-points) on 16 vCPUs, summing to 10 min.", "r²SCAN DFPT permittivity and Born charges with their ground state (8 atoms, 5×5×5 k-mesh, further k-points of its own for the field's response): 14 s on 4 vCPUs (AMD EPYC).", "phonopy, phonon spectrum and thermal properties from given force constants (8 atoms): 2 s on 4 vCPUs (AMD EPYC).", "phonopy, phonon density of states from given force constants (8 atoms): 2 s on 4 vCPUs (Intel Xeon).", "phonopy, phonon dispersion from given force constants (8 atoms): 2 s on 4 vCPUs (Intel Xeon).", "Together these used 2.9 vCPU-hours."]}}